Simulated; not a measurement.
{"formula": "La2InO2", "space_group": "I4/mmm", "property": "phonon spectrum", "method": {"name": "harmonic phonons by finite displacements in r²SCAN", "program": "The DFT code for the forces and phonopy 4.13 for the interpolation, with our own scripts for the force constants and sums", "known_error": "In our tests of r²SCAN on magnetic insulators, mostly with a U, the highest optical frequency at Γ, without any longitudinal shift, was typically 1% from the measured one and at worst 35% (17 crystals), and the entropy, which lacks the spins' part, up to 22% too low (4)."}, "notes": ["The force constants are from frozen waves at 8 distinct wavevectors, on a superlattice that is at least 11 Å across. The softest waves were calculated again with more k-points.", "Its magnetic state has less symmetry than its space group, as has any distortion that comes with it, which can split modes, and where it makes two kinds of one named point, the softer is listed.", "The sums over the modes are given whether or not the crystal survives to each temperature, and leave out anharmonicity, thermal expansion and the spins' part.", "An instability between the calculated wavevectors could be missed, as could a weak one to a uniform strain.", "The Debye temperature is that of a Debye spectrum with the same mean frequency, and can lie far from the usual one, which rests on the sound waves.", "A negative frequency is an imaginary one.", "Wavevectors q are in the reciprocal axes of the conventional cell.", "The remaining notes are on the crystal's structure and ground state.", "r²SCAN can choose the wrong magnetic order, or give one to a crystal that really has none."], "caution": "Some of these results are doubtful; see the notes after them.", "values": {"has_imaginary_modes": false, "highest_frequency_cm-1": 506, "optical_frequencies_at_gamma_cm-1": [68, 68, 78, 122, 122, 190, 284, 303, 303, 383, 415, 416], "frequencies_at_zone_boundary_cm-1": {"q = (1/2, 0, 1/2)": [17, 64, 70, 86, 91, 100, 100, 179, 186, 297, 304, 360, 361, 438, 446], "q = (1/2, 1/2, 0)": [26, 28, 69, 114, 115, 119, 129, 202, 202, 263, 264, 283, 284, 500, 506], "q = (0, 0, 1)": [34, 35, 57, 57, 68, 78, 123, 124, 183, 279, 303, 304, 414, 416, 477]}, "dispersion_cm-1": {"(ζ, 0, 0)": {"ζ = 0": [0, 0, 0, 68, 69, 78, 122, 122, 190, 285, 303, 303, 383, 415, 416], "ζ = 1/4*": [27, 53, 55, 75, 82, 85, 115, 151, 181, 284, 329, 335, 374, 395, 444], "ζ = 1/2*": [19, 64, 70, 81, 96, 99, 101, 178, 187, 297, 304, 358, 362, 439, 445], "ζ = 3/4*": [36, 64, 68, 71, 81, 87, 115, 159, 177, 282, 325, 369, 382, 396, 457], "ζ = 1": [34, 35, 57, 57, 68, 78, 123, 124, 183, 279, 303, 304, 414, 416, 477]}, "(ζ, ζ, 0)": {"ζ = 0": [0, 0, 0, 68, 69, 78, 122, 122, 190, 285, 303, 303, 383, 415, 416], "ζ = 1/8*": [-25, 34, 56, 73, 75, 79, 123, 136, 183, 281, 302, 349, 358, 400, 439], "ζ = 1/4*": [19, 52, 59, 72, 87, 105, 125, 165, 184, 273, 297, 301, 358, 447, 469], "ζ = 3/8*": [41, 42, 69, 84, 106, 119, 126, 191, 197, 266, 272, 288, 308, 491, 495], "ζ = 1/2": [26, 28, 69, 114, 115, 119, 129, 202, 202, 263, 264, 283, 284, 500, 506]}, "(0, 0, ζ)": {"ζ = 0": [0, 0, 0, 68, 69, 78, 122, 122, 190, 285, 303, 303, 383, 415, 416], "ζ = 1/4*": [11, 11, 23, 67, 67, 80, 122, 123, 186, 284, 303, 303, 399, 415, 416], "ζ = 1/2*": [22, 22, 44, 64, 64, 83, 123, 123, 182, 282, 303, 304, 415, 416, 434], "ζ = 3/4*": [31, 31, 59, 60, 60, 81, 123, 124, 182, 280, 303, 304, 415, 416, 465], "ζ = 1": [34, 35, 57, 57, 68, 78, 123, 124, 183, 279, 303, 304, 414, 416, 477]}}, "density_of_states": {"bin_width_cm-1": 40, "percent_of_modes": [5, 20, 17, 6, 11, 0, 5, 12, 6, 5, 3, 7, 3]}, "mean_frequency_cm-1": 205, "mean_frequency_by_element_cm-1": {"La": 130, "In": 58, "O": 353}, "debye_temperature_of_the_mean_frequency_K": 393, "widest_gap_cm-1": 60, "branch_groups": [{"branches": 9, "range_cm-1": [0, 202], "kinetic_energy_percent": {"La": 65, "In": 33}}, {"branches": 6, "range_cm-1": [262, 506], "kinetic_energy_percent": {"O": 97}}], "zero_point_energy_meV_per_atom": 38.1, "vibrational_free_energy_meV_per_atom": {"50 K": 37, "100 K": 32, "200 K": 12, "298 K": -19, "600 K": -153, "1000 K": -390}, "vibrational_entropy_J_per_K_mol_atoms": {"50 K": 5.7, "100 K": 13.4, "200 K": 25.4, "298 K": 33.9, "600 K": 50.3, "1000 K": 62.8}, "isochoric_heat_capacity_J_per_K_mol_atoms": {"50 K": 8.4, "100 K": 14.1, "200 K": 20.1, "298 K": 22.4, "600 K": 24.2, "1000 K": 24.7}, "isochoric_specific_heat_at_298_K_J_per_g_K": 0.263, "mean_on_site_force_constant_N_per_m": {"La": 169, "In": 26, "O": 125}, "rms_displacement_along_one_axis_at_298_K_Å": null, "rms_displacement_along_one_axis_at_0_K_Å": null, "rms_displacement_by_axis_at_298_K_Å": null}, "structure": {"cell": {"a": 4.119, "c": 14.016}, "sites": [["La", "4e", 0, 0, 0.3352], ["In", "2a", 0, 0, 0], ["O", "4d", 0, 0.5, 0.25]], "relaxed_in": "r²SCAN", "starting_structure": "a calculated one from the Alexandria database"}, "ground_state": {"method": "r²SCAN", "program": "dft", "energy_above_hull_meV_per_atom": 20, "magnetic_order": "antiferromagnetic"}, "repeats": [{"of": "harmonic phonons", "report": ["It gave no result. It was stopped before it finished."], "run_times": {"this_calculation": ["r²SCAN single point, 21 runs (spin-polarised): from 40 s (10 atoms, 512 k-points) to 5.2 min (20 atoms, 256 k-points) on 16 vCPUs, summing to 44 min."]}}], "notes_on_the_results": {"notes": ["Those differ slightly, which adds to the error of any difference between the runs, and can by itself fail a check.", "With so small a gap the electrons are smeared by 0.15 eV, as a metal's are, which can put some of them across it.", "The band gap in r²SCAN is too small for Born charges, so the LO–TO splitting is left out near Γ, and the top of each band of modes may be too low. So may the highest frequency, and any gap between the bands may be too wide or not be real.", "No mode is imaginary at the wavevectors that were calculated. Between them the interpolation dips to 28i cm⁻¹ in a few modes, which is probably its own error. Calculated directly at q = (1/6, 1/6, 0), where it gave 28i, the lowest mode is 37 cm⁻¹.", "The zone's boundary is listed only where a wave doubles the cell. The softest mode there has 91% of its kinetic energy on In, and moves the atoms mostly perpendicular to c. In moves furthest.", "The displacements are unsettled and may be far off, and the sums at 50 to 200 K are less sure than the rest, since they rest on the longest waves, which the interpolation makes too soft.", "The forces are those of its calculated antiferromagnetic order at 0 K.", "The dispersion's lines are in the reciprocal axes of the conventional cell, and run from Γ up to the wave that doubles the primitive cell. A point with * is interpolated, which is least sure for the lowest branches, and can make a real mode imaginary. The moments make some equivalent directions unlike. Each line is only one of those, and its indices don't say which. Here the interpolation may well make the lowest modes too soft. Without the LO–TO splitting, its longitudinal modes may be too low at ζ = 0, and any interpolated point is less sure.", "The remaining notes are on the crystal's structure and ground state.", "In r²SCAN, a gap as narrow as this crystal's is often half the real one, or less."]}, "run_times": {"this_property": ["r²SCAN single point, 49 runs (spin-polarised): from 33 s (10 atoms, 432 k-points) to 11 min (20 atoms, 640 k-points) on 16 vCPUs, summing to 3.2 h.", "r²SCAN single point (20 atoms, 640 k-points, spin-polarised): 7.6 min on 16 vCPUs (AMD EPYC).", "phonopy, phonon spectrum and thermal properties from given force constants (5 atoms): 1 s on 4 vCPUs (AMD EPYC).", "phonopy, phonon density of states from given force constants (5 atoms): 2 s on 4 vCPUs (AMD EPYC).", "phonopy, phonon dispersion from given force constants (5 atoms): 1 s on 4 vCPUs (AMD EPYC).", "Together these used 54 vCPU-hours."]}}